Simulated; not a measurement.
{"property": "migration barrier, by several methods", "host": "WSe2", "host_structure": "bulk 2H", "defect": "interstitial F", "charge": -1, "unpaired_electrons": 0, "definition": "The highest point of the lowest path that was found on which the guest can travel without end in at least one direction, counted from the defect's lowest form (a form is a relaxed local minimum), at a fixed charge and spin. As for diffusion in equilibrium, the path needn't pass through that form, though a guest that starts there has to get out of it first. The guest may take a host atom's site while that atom stays beside it (within 3.3 Å for the lowest form, unless the path has a lower one, and about 4.7 Å on the way, or 0.3 Å more in the larger cell). It leaves out the energy to form the defect, and any trapping at others. That path is r²SCAN's, for travel within the (0 0 1) plane. A rough first look in r²SCAN tried the charges +1 and −1, and set aside +1, for which it had no lowest form that held its carriers. This one was taken as the only one left. It needn't be the stable one at a given Fermi level.", "in_every_method": "The structures are r²SCAN's, in fixed supercells on the host's measured lattice (Schutte et al., 1987, doi:10.1016/0022-4596(87)90057-0), and the other methods' values are at those. A method shares the doubts of those that it builds on. There is no zero-point, thermal or spin–orbit term, and the two functionals have no added dispersion term. The values are for supercells with no spin polarisation, and a state with opposite moments on two parts of the defect can be lower. A charged cell has a uniform background, and no correction, which would nearly cancel in a barrier.", "check_against_measurements": "Only the two functionals were set against measurements of anything like this defect. The search can miss a lower form or path, which no later method would mend, and a measured barrier can include trapping or be along a harder direction.", "methods": [{"method": "r²SCAN", "program": "dft", "how": "Plane-wave PAW DFT, on the host's measured lattice (Schutte et al., 1987, doi:10.1016/0022-4596(87)90057-0), with the supercell fixed and all atoms free, but for one far atom in each layer, whose two coordinates along the layer were fixed to keep the layers in register. Forms were relaxed from many starts and joined by climbing-image elastic bands, in r²SCAN at 420 eV, in 72 sites with one mean-value k-point. The search then went on from its low forms and hops in 192 sites with one mean-value k-point. In all it took 51 relaxations and 17 bands in r²SCAN. r²SCAN's barrier is from single points on the deciding structures, at 520 eV with 2×2×2 k-points. Those runs were made earlier, and aren't among the times below.", "known_error": "It missed 10 loosely measured barriers of interstitials, most in nitrides, by 0.43 eV on average (at worst 1.15 too low).", "doubts": ["Some of these results are doubtful; see the notes after them."], "barrier_eV": 1.36, "notes_on_the_results": {"doubts": ["r²SCAN's barrier changed by -0.10 eV from the smaller supercell to the larger, so it may not be converged in the cell's size. The larger has twice as many layers but is only 15% wider, so the guest is hardly more dilute along them."]}}, {"method": "HSE06", "program": "dft", "how": "r²SCAN's value, plus the change from r²SCAN to HSE06 in self-consistent single points, in 72 sites at 520 eV with one mean-value k-point.", "known_error": "With its own structures it did about as well as r²SCAN on those.", "barrier_eV": 1.33}, {"method": "RPA+ on r²SCAN's orbitals", "program": "dft", "how": "r²SCAN's value, plus the change from r²SCAN to exact exchange with random-phase correlation and a local short-range correction, evaluated once on r²SCAN's orbitals. That is for the whole cell of 72 sites at 500 eV, without the cores' correlation, at the one k-point (½, ½, 0).", "known_error": "It wasn't checked on this sort of defect, and was no nearer than r²SCAN to other guests' measured barriers. Another k-point moved its change by up to 0.24 eV in a test with a small gap, and by 0.03 or less in four others.", "barrier_eV": 1.36, "each_run_with_its_scf": ["67.2 minutes on 32 vCPUs, with 39 GiB", "67.1 minutes on 32 vCPUs, with 39 GiB"]}, {"method": "RPA+ on HSE06's orbitals", "program": "dft", "how": "HSE06's value, plus the change from HSE06 to exact exchange with random-phase correlation and a local short-range correction, evaluated once on HSE06's orbitals. That is for the whole cell of 72 sites at 500 eV, without the cores' correlation, at the one k-point (½, ½, 0).", "known_error": "It wasn't checked on this sort of defect, and was no nearer than r²SCAN to other guests' measured barriers. Other k-points moved its change by up to 0.05 eV in five hops in Si and Ge.", "barrier_eV": 1.36, "each_run_with_its_scf": ["81.4 minutes on 60 vCPUs, with 51 GiB", "74.2 minutes on 60 vCPUs, with 50 GiB"]}, {"method": "CCSD(T) embedded in RPA+", "program": "dft", "how": "The value in RPA+ on HSE06's orbitals, plus the change when coupled cluster with singles, doubles and perturbative triples replaces it for a region around the defect, in the same cell and at the same k-point. It keeps about 8 to 11 virtual natural orbitals for each occupied one, with an MP2 correction for more. The rest of the crystal stays in RPA+.", "known_error": "It wasn't checked on this sort of defect, and was no nearer than r²SCAN to other guests' measured barriers. A larger region or more virtual orbitals moved it by up to 0.03 eV in five simple closed-shell hops.", "why_null": "It wasn't run, since a region of whole shells, with all the nearest neighbours of the atoms that change, would have over about 48 occupied orbitals, the limit that was set for these machines' memory.", "barrier_eV": null}], "structures": {"about": "r²SCAN's places in the smaller cell, in Å, of the atoms near the change, at the minimum and then at the saddle, where like atoms are paired by nearness. The saddle needn't lie beside the minimum, so the arrows needn't show a single hop, and an atom's periodic image may be nearer to the guest than the place that is shown.", "unit_cell_ang": [[3.282, 0.0, 0.0], [-1.641, 2.842, 0.0], [0.0, 0.0, 12.96]], "supercell_ang": [[0.0, 11.369, 0.0], [-9.846, 5.685, 0.0], [0.0, 0.0, 12.96]], "atoms": ["F 0.00 0.00 0.00 → 1.63 0.00 0.00", "Se 1.67 -0.96 1.62 → 1.63 -1.12 1.80", "Se 1.67 0.97 -1.62 → 1.64 1.13 -1.80", "Se 0.00 -1.92 -1.63 → 0.03 -1.81 -1.64", "Se -1.67 -0.96 1.62 → -1.61 -1.01 1.65", "Se 0.00 1.93 1.62 → 0.03 1.82 1.64", "Se -1.67 0.96 -1.63 → -1.61 1.01 -1.65", "Se 3.28 1.89 1.60 → 3.25 1.82 1.64", "Se 3.28 -1.89 -1.60 → 3.26 -1.82 -1.64"]}, "run_times": ["r²SCAN single point, in the DFT code, 2 runs (73 atoms): 17 s each on 16 vCPUs (AMD EPYC).", "HSE06 single point, in the DFT code, 2 runs (73 atoms): 112 to 140 s each on 16 vCPUs (AMD EPYC).", "RPA+ single point on r²SCAN's orbitals, in the DFT code, 2 runs (73 atoms): 4,028 to 4,033 s each on 32 vCPUs (AMD EPYC).", "RPA+ single point on HSE06's orbitals, in the DFT code, 2 runs (73 atoms): 4,452 to 4,887 s each on 60 vCPUs (Intel Xeon)."]}